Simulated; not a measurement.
{"formula": "V2AuSn", "space_group": "I4/mmm", "property": "plasma frequency and Fermi velocity", "method": {"name": "r²SCAN", "program": "The DFT code and BoltzTraP2 26.3.1", "known_error": "In our tests on 28 metals, its plasma frequencies missed the measured ones by 13% in the median and were mostly too high, most of all in the magnets Fe and FeSn, at 1.7 and 2.6 times the measured."}, "notes": ["BoltzTraP2 interpolated the bands from 278 irreducible k-points. The sums over the Fermi surface are at 300 K, without spin–orbit coupling. The plasma frequency is Drude's, unscreened. All electrons are taken to have one mean free path λ, which isn't calculated. Correlations that make electrons heavier are left out.", "These are the figures of the magnetic order that is given, and can change much with that order.", "The remaining notes are on the crystal's structure and ground state.", "r²SCAN can give a metal moments that are too large, or that the real one lacks, and can choose the wrong order.", "r²SCAN's large moments on V made several metals' volumes over 5% too large in our tests."], "structure": {"cell": {"a": 4.013, "c": 8.379}, "sites": [["V", "4d", 0, 0.5, 0.25], ["Au", "2a", 0, 0, 0], ["Sn", "2b", 0, 0, 0.5]], "relaxed_in": "r²SCAN", "starting_structure": "a calculated one from the Alexandria database"}, "values": {"plasma_frequency_eV": 3.6, "rms_fermi_velocity_1e5_m_per_s": 4.37, "resistivity_times_mean_free_path_1e-16_ohm_m2": 18.3, "lowest_plasma_frequency_eV": 3.57, "highest_plasma_frequency_eV": 3.62, "resistivity_times_mean_free_path_along_best_axis_1e-16_ohm_m2": 14.6, "resistivity_times_mean_free_path_along_worst_axis_1e-16_ohm_m2": 21.0}, "ground_state": {"method": "r²SCAN", "program": "dft", "energy_above_hull_meV_per_atom": 0, "magnetic_order": "antiferromagnetic"}, "notes_on_the_results": {"notes": ["The plasma frequency is 3.62 eV in the ab plane and 3.57 along c, with a root mean square of 3.60. On their own k-mesh, these sums have 0.44 states per eV and atom at the Fermi level.", "The resistivity times λ is 21.0 × 10⁻¹⁶ Ω m² in the ab plane and 14.6 along c, with a harmonic mean of 18.3."]}, "run_times": {"this_property": ["r²SCAN single point with band energies, 3 runs (4 atoms, 3,200 k-points, spin-polarised): from 9 s (bands at 105 k-points) to 20 s (bands at 278 k-points) on 16 vCPUs, summing to 40 s.", "BoltzTraP2, band interpolation and Boltzmann transport, 2 runs (4 atoms, 6 bands): 8 s (105 irreducible k-points) and 11 s (278 irreducible k-points) on 4 vCPUs (AMD EPYC).", "Together these used 12 vCPU-minutes."]}}